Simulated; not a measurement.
{"formula": "MoB3", "space_group": "R-3m", "property": "surface energy and work function", "of": {"face": "(0 1 -1 2)", "termination": "half a plane of B, with MoB2 at 1.08 Å beneath it as cut"}, "method": {"name": "r²SCAN on a slab", "program": "dft", "known_error": "In our r²SCAN tests, work functions were 0.2 eV too low on average and up to 0.7 (37 faces of 16 crystals), and five elements' mean surface energies within 21% of measurement; compounds' are untested."}, "notes": ["The surface stress is rough: in our test on one face of a metal, it went from 0.8 to 1.9 N/m with the mesh and the thickness.", "The cut leaves half of one plane on each side, and a face that ends in a whole plane can have very different values.", "The cut breaks 35.5 Mo–B (2.33 to 2.34 Å), 8.9 B–B (1.74 Å) and 8.9 Mo–Mo (3.01 to 3.08 Å) bonds per nm², for the two new faces together.", "The slab is bare and stoichiometric. A learned potential (PET-OMat) chose its cut and starting positions, from which r²SCAN relaxed it. A reconstruction may have been missed, and no other thickness was tried."], "structure": {"cell": {"a": 5.205, "c": 9.353}, "sites": [["Mo", "6c", 0, 0, 0.1647], ["B", "18f", 0.3349, 0, 0]], "relaxed_in": "r²SCAN", "starting_structure": "a calculated one from the Materials Project", "slab": {"atoms": 64, "thickness_A": 13.0, "surface_cell": {"a": 4.33, "b": 10.41, "gamma": 90.0}}}, "values": {"surface_energy_J_per_m2": 2.77, "work_function_eV": 5.37, "tensile_surface_stress_averaged_over_directions_N_per_m": 1.6, "outer_atoms_move_out_from_slab_middle_A": {"B": -0.07}}, "ground_state": {"method": "r²SCAN", "program": "dft", "energy_above_hull_meV_per_atom": 2, "magnetic_order": "none"}, "notes_on_the_results": {"notes": ["Another cut of this face gives 2.96 J/m², as the mean of its two sides."]}, "run_times": {"this_property": ["The learned potential PET-OMat, first guess at the structure, which DFT may not use (8 atoms): 11 s on 4 vCPUs (AMD EPYC).", "The learned potential PET-OMat, screening and relaxations of candidate slabs, 4 runs (at most 112 atoms): from 32 s (1 face) to 3.4 min (13 faces) on 16 vCPUs, summing to 5.6 min.", "r²SCAN relaxation in a fixed cell, 3 runs (cell with vacuum): from 29 s (32 atoms, 49 k-points, 5 steps) to 1.9 min (32 atoms, 63 k-points, 6 steps) on 4 vCPUs (AMD EPYC), summing to 2.9 min.", "r²SCAN relaxation in a fixed cell, 2 runs (cell with vacuum): 8 s (32 atoms, 49 k-points, 7 steps) and 50 s (64 atoms, 36 k-points, 6 steps) on 16 vCPUs (AMD EPYC).", "r²SCAN single point, 8 runs: from 17 s (8 atoms, 2,541 k-points) to 2.5 min (32 atoms, 143 k-points, cell with vacuum) on 4 vCPUs, summing to 7.5 min.", "r²SCAN single point (64 atoms, 78 k-points, cell with vacuum): 47 s on 16 vCPUs (AMD EPYC).", "r²SCAN relaxation in a fixed cell (32 atoms, 49 k-points, cell with vacuum, 5 steps): 10 s on 16 vCPUs (AMD EPYC).", "r²SCAN single point (32 atoms, 121 k-points, cell with vacuum): 11 s on 16 vCPUs (AMD EPYC).", "Together these used 2.8 vCPU-hours.", "These runs were for 6 cuts of its faces together."]}}